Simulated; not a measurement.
{"formula": "Cs4Pr6OsI13", "space_group": "C2/m", "property": "band gap and magnetic moments under pressure", "method": {"name": "r²SCAN+rVV10, from cells of slightly less and more volume with the shape and atoms relaxed, at 0 K", "program": "our DFT code", "known_error": "In our tests of r²SCAN on nine mostly stiff crystals without moments, the gap's dE/d ln V was on average 1.0 eV from the measured one and its dE/dP 7 meV per GPa, though a soft crystal's error per GPa can be many times that, and those tests say nothing of a magnet's slopes; none of those tests used our PAW files with 4f in the core."}, "notes": ["With 4f held in the core, the band edges are those of the other electrons, and the real crystal may have a 4f level between them.", "The slopes leave out spin–orbit coupling, which can change them.", "The remaining notes are on the crystal's structure and ground state.", "Pr is calculated as trivalent, with its 4f electrons held in the core, so their moment and levels are left out. Its PAW file is pslibrary's, regenerated with an added f projector that was set by agreement with VASP.", "The ground state's values with spin–orbit coupling are our DFT code's without it, plus the changes that VASP finds in r²SCAN, since our DFT code can't add it with our PAW files that hold 4f electrons in the core.", "r²SCAN+rVV10 can choose the wrong magnetic order, or give one to a crystal that really has none."], "caution": "Some of these results are doubtful; see the notes after them.", "values": {"gap_slope_with_pressure_meV_per_GPa": -80.7, "gap_slope_with_log_volume_eV": 1.42, "least_direct_gap_slope_with_log_volume_eV": 0.8, "log_moment_slope_with_log_volume": 0.37, "hydrostatic_bulk_modulus_GPa": 17.6}, "structure": {"cell": {"a": 14.4, "b": 13.775, "c": 12.367, "beta": 119.82}, "sites": [["Cs", "4g", 0, 0.2856, 0], ["Cs", "4i", 0.3222, 0, 0.2091], ["Pr", "4i", 0.0102, 0, 0.7275], ["Pr", "8j", 0.1602, 0.1452, 0.5852], ["Os", "2c", 0, 0, 0.5], ["I", "2a", 0, 0, 0], ["I", "4h", 0, 0.3304, 0.5], ["I", "4i", 0.3733, 0, 0.7243], ["I", "8j", 0.1663, 0.1668, 0.3259], ["I", "8j", 0.191, 0.164, 0.8623]], "relaxed_in": "r²SCAN+rVV10", "starting_structure": "a calculated one from the Materials Project"}, "ground_state": {"method": "r²SCAN+rVV10", "program": "our DFT code", "energy_above_hull_meV_per_atom": 0, "band_gap_eV": 0.12, "band_gap_with_spin_orbit_eV": 0.12, "magnetic_order_without_4f_moments": "ferromagnetic", "kind_of_order_is_decided_in_this_method": false}, "notes_on_the_results": {"notes": ["With 1% less and more volume (steps of 0.01 in ln V), and the shape and atoms relaxed, in the same magnetic order, the pressure changes by +0.18 and −0.17 GPa, which is a bulk modulus of 17.6 GPa. Each 1% of volume changes a by 0.34%, b by 0.40% and c by 0.33%, and the angles too.", "The r²SCAN+rVV10 gap changes by −15 meV when squeezed and by +14 meV when stretched, so dE/d ln V is 1.42 eV and dE/dP is −80.7 meV per GPa.", "The least direct gap changes by −8 meV when squeezed and by +8 meV when stretched, so its dE/d ln V is 0.80 eV and its dE/dP is −45.6 meV per GPa.", "The integral of the spin density's size, which is 0.05 μB per atom, changes by −0.39% when squeezed and by +0.35% when stretched, so d ln m/d ln V is 0.37. The net moment changes by −0.001 and +0.001 μB per formula unit.", "A slope of under 1 eV in the volume is within the method's error, so even its sign is unsure.", "The remaining notes are on the crystal's structure and ground state.", "The magnetic order is undecided, since a rougher run with opposed spins, which are slight within the atomic spheres, ended near or below parallel spins and wasn't followed up.", "The ground state's band edges weren't searched for again with spin–orbit coupling, so its gap with that may be too wide.", "In r²SCAN+rVV10, a gap as narrow as this crystal's is often half the real one, or less."]}, "run_times": {"this_property": ["Our DFT code, r²SCAN+rVV10 relaxation in a fixed cell, 7 runs (24 atoms, 36 k-points, spin-polarised): from 89 s (1 step) to 4.9 min (5 steps) on 16 vCPUs (Intel Xeon), summing to 23 min.", "Our DFT code, r²SCAN+rVV10 single point with band energies, 3 runs (24 atoms, 36 k-points, bands at 48 k-points, spin-polarised): 59 s to 3.6 min each on 16 vCPUs, summing to 6.8 min.", "Together these used 7.9 vCPU-hours."]}}